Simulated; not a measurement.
{"material": "amorphous La₁O₁.₀₉N₀.₂₇ on monolayer MoTe₂", "family": "amorphous insulators on monolayer channels", "design": {"channel": "MoTe2", "host": "La", "guest": "La", "share": 0.5, "nitrogen": 0.2}, "what": "band alignment of amorphous La₁O₁.₀₉N₀.₂₇ and monolayer MoTe₂, as the mean of 16 stacks", "method": "A stack is periodic, with one perfect trigonal prismatic sheet of 12 formula units between the two faces of a film of the insulator. The film was melted and quenched alone by the learned potential PET-MAD, with every mass set to 25 u, and four hydrogens on each face, which extra anions balance (two H₂O in an oxide). Restraints kept it within 21 Å, the anions apart, and each hydrogen on an anion near its face. That potential, with D3's dispersion, laid the sheet on the film and set the stack's height. Then r²SCAN+rVV10 relaxed its atoms for up to about eight steps at Γ, and r²SCAN at one other k-point lined up the sheet and the film's middle by the potentials at their atoms. The insulator's edges are medians over 6 cells of the glass alone, which PET-MAD quenched and r²SCAN relaxed. They are from PBE0 with 1/ε∞ of exact exchange, in one snapshot of PET-MAD's zero-point and 300 K vibrations. The sheet is cut from the 2H crystal, as r²SCAN+rVV10 relaxes that. Its edges are the free sheet's in HSE06, each moved as spin–orbit coupling moves r²SCAN's. The code is our DFT code, but for the crystal, the spin–orbit shifts and the glass's ε∞, which are VASP's. The optical permittivity is from r²SCAN in VASP.", "check_against_measurements": {"summary": "This method failed its check, against 20 barriers for holes by photoemission on MoS₂ and WS₂ of one or more layers. A change of insulator was 1.31 eV off (root mean square), where 0.5 was allowed and predicting no change gives 1.28. The values were 1.0 eV off, and the worst, one each of TiO₂ and ZnO, 2.5 eV. Three changes of channel on silica were 0.95 eV off, against 0.57. Six conduction edges by internal photoemission were from 0.4 eV too low to 1.4 eV too high. These figures are from before hydrogen was tethered to the anions in the melt. The channel's gap, which the barrier for electrons subtracts, is unchecked, as are the density, the permittivity and the bonds.", "properties": {}}, "caveats": ["The barriers rest on the dipoles of the film's faces, which the potential and the assumed amount of hydrogen set, and the standard errors leave that out. The potential feels no long-range field, and nothing keeps a film unpolarised. So a stack's barriers are for the film's middle, between faces whose own can differ by 2 eV. An insulator that is grown on a sheet may meet it quite differently, and its screening of the sheet's gap isn't included.", "A stack has a gap if r²SCAN gives it over 0.3 eV at its one k-point. The others are averaged in, and the mean is unsound if they are the majority.", "By our own rule, a cell is partly crystallised if its cations' strongest Bragg peak is over half a perfect crystal's. Glassy ones have 0.15 to 0.4 of it, and some lie between.", "The hybrid's gaps of these glasses can miss those of real films by about 2 eV either way. Silica's is 9.9 eV against a measured 8.9 (Afanas'ev and Stesmans, 2000).", "The quick quench leaves defects in some films, such as molecules of water, or silicon with under four anions."], "percent_of_stacks_with_a_gap": 0.0, "channel_gap_ev": 1.373, "values": {"electron_barrier_ev": null, "hole_barrier_ev": null, "insulator_gap_ev": 3.208, "density_g_cm3": 5.848, "optical_permittivity": 4.735}, "standard_errors_of_sampling": {"electron_barrier_ev": 0.09, "hole_barrier_ev": 0.08, "insulator_gap_ev": 0.073, "density_g_cm3": 0.071, "optical_permittivity": 0.062}, "standard_deviation_between_stacks_ev": 0.229, "with_the_glass_edges_from": {"r2scan": {"electron_barrier_ev": null, "hole_barrier_ev": null}, "hse06": {"electron_barrier_ev": null, "hole_barrier_ev": null}, "dielectric_dependent_pbe0_at_rest": {"electron_barrier_ev": null, "hole_barrier_ev": null}}, "partly_crystallised_but_counted_with_the_rest": {"stacks": "7 of 16", "cells_of_the_glass": "1 of 6"}, "estimate_for_four_sheets": {"how": "No such stack was calculated. Four free sheets' edges are placed by the potentials at their outermost sheet's atoms, in the monolayer's line-up. They are from a 6×6 k-mesh, which can widen the gap by about 0.1 eV.", "electron_barrier_ev": null, "hole_barrier_ev": null, "channel_gap_ev": 1.36}, "definitions": "The barrier for holes is the channel's valence edge less the insulator's, and that for electrons is the insulator's conduction edge less the channel's. By our own rule, the glass's valence edge passes over one filled level for every 20 anions, which in oxides usually puts it 0.2 to 0.7 eV under the highest, and with nitrogen can put it further. Its conduction edge passes over up to as many empty levels that are spread over fewer than ten atoms.", "notes_on_the_results": {"why_null": "Most of this design's stacks have no gap, so charge can cross their interfaces and pin the line-up. The mean barriers are left null, as are those of each stack with no gap."}, "run_times": ["r²SCAN and HSE06 on the channel in our DFT code, 2 runs (3 to 12 atoms): 17 to 235 s each on 16 vCPUs (AMD EPYC, Intel Xeon).", "melt, quench and vibrations of the glass with PET-MAD, 6 runs (92 atoms): 1,346 to 2,414 s each on 4 vCPUs (AMD EPYC).", "r²SCAN relaxation of the glass in our DFT code, 6 runs (92 atoms): 142 to 926 s each on 16 vCPUs (AMD EPYC, Intel Xeon).", "levels of the glass in our DFT code, once with HSE06 and twice with dielectric-dependent PBE0, 6 runs (92 atoms): 283 to 610 s each on 16 vCPUs (AMD EPYC, Intel Xeon).", "melt and quench of the film with PET-MAD, 16 runs (137 atoms): 1,112 to 4,088 s each on 4 vCPUs (AMD EPYC, Intel Xeon).", "relaxation of the sheet on the film with PET-MAD and D3, 16 runs (173 atoms): 159 to 730 s each on 4 vCPUs (AMD EPYC).", "r²SCAN+rVV10 relaxation of the stack in our DFT code, 16 runs (173 atoms): 170 to 827 s each on 16 vCPUs (AMD EPYC, Intel Xeon)."]}